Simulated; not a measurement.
{"material": "amorphous Ti₀.₆Sn₀.₄O₂ on GaN", "family": "amorphous insulators on GaN and silicon carbide", "design": {"channel": "GaN", "host": "Ti", "guest": "Sn", "share": 0.4, "nitrogen": 0}, "what": "one cell of amorphous Ti₀.₆Sn₀.₄O₂", "formula": "Sn14Ti21O70", "method": "Quenched from the melt with the learned potential PET-MAD, which also gave the vibrations, and relaxed with its cell in r²SCAN (our DFT code). The gap with vibrations is from one snapshot, so its difference from the gap at rest is noisy. A gap is at Γ. It passes over one filled level for every 20 anions, and up to as many empty ones that are spread over fewer than ten atoms. The optical permittivity is from r²SCAN in VASP.", "check_against_measurements": {"summary": "Barriers for holes were compared with 18 photoemission values from three groups, mostly of simple oxides on GaN. A change of insulator within one group's values was 0.63 eV off, against 1.03 eV for predicting no change, but among the metal oxides alone it was hardly better than predicting no change. Barriers for electrons failed the same check (1.6 eV off, no better than no change), and oxynitrides, the interface's own dipole and the other properties are unchecked.", "properties": {"barrier for holes": {"bar": "missed, with an error in a change of 0.63 eV, where 0.5 was allowed and predicting no change gives 1.03", "least_change_taken_as_resolved": "0.65 eV"}}, "failed": {"barrier for electrons": "an error in a change of 1.63 eV, against a bar of 0.50 and 1.60 for predicting no change"}}, "known_limit": "Against 12 measured cases on GaN and SiC, ten of this method's conduction edges were within about 0.8 eV, as often high as low. MgO's was about 3 eV too low, and that of an oxide of Al and Ti 1.5 eV too high. So a change in the barrier for electrons between insulators was no better than predicting none.", "caveats": ["By our own rule, a cell is partly crystallised if its cations' strongest Bragg peak is over half a perfect crystal's. Glassy ones have 0.15 to 0.4 of it, and some lie between.", "The hybrid's gaps of these glasses can miss those of real films by about 2 eV either way. Silica's is 9.9 eV against a measured 8.9 (Afanas'ev and Stesmans, 2000), and MgO's barriers on GaN are 2.3 eV for holes and 0.1 for electrons, against a measured 1.2 and 2.8 (Supardan and colleagues, 2019)."], "quench_ps": 14.7, "partly_crystallised": false, "density_g_cm3": 4.143, "optical_permittivity_zz": 4.1, "gap_ev": {"r2scan": 3.199, "hse06": 4.384, "dielectric_dependent_pbe0": 5.084, "dielectric_dependent_pbe0_with_vibrations": 5.138}, "cations": {"Sn": {"anions_around": 5.429, "median_bond_angstrom": 2.062}, "Ti": {"anions_around": 5.19, "median_bond_angstrom": 1.887}}, "largest_force_left_ev_angstrom": 0.024, "structure_from_learned_potential": {"lattice_angstrom": [[11.551, 0.0, 0.0], [0.0, 11.551, 0.0], [0.0, 0.0, 11.551]], "sites_fractional": [["O", 0.3945, 0.0204, 0.6324], ["O", 0.5435, 0.9681, 0.3803], ["O", 0.4333, 0.4492, 0.7878], ["O", 0.2152, 0.3779, 0.5855], ["O", 0.2866, 0.3066, 0.3224], ["O", 0.177, 0.5398, 0.0114], ["O", 0.2907, 0.1455, 0.782], ["Ti", 0.4702, 0.0504, 0.7754], ["Ti", 0.8687, 0.5127, 0.6046], ["O", 0.8519, 0.7065, 0.9301], ["Ti", 0.0729, 0.8553, 0.5262], ["O", 0.8299, 0.26, 0.1335], ["O", 0.767, 0.8464, 0.7182], ["Ti", 0.0501, 0.5175, 0.11], ["Ti", 0.9317, 0.3139, 0.0256], ["O", 0.9182, 0.4785, 0.2475], ["Sn", 0.0347, 0.508, 0.3917], ["O", 0.1612, 0.5203, 0.7762], ["O", 0.5061, 0.1988, 0.8103], ["O", 0.7, 0.5692, 0.1558], ["Sn", 0.7657, 0.5734, 0.9985], ["Sn", 0.1014, 0.7512, 0.2353], ["Ti", 0.8534, 0.0215, 0.3977], ["O", 0.6744, 0.4717, 0.8975], ["O", 0.8743, 0.9977, 0.0514], ["O", 0.4217, 0.9914, 0.9143], ["Ti", 0.3795, 0.8381, 0.206], ["O", 0.8783, 0.5709, 0.4473], ["O", 0.0276, 0.8926, 0.1577], ["O", 0.1116, 0.9955, 0.7348], ["Sn", 0.6353, 0.813, 0.3832], ["O", 0.4439, 0.8062, 0.0484], ["O", 0.7299, 0.4438, 0.5858], ["O", 0.2249, 0.9142, 0.5482], ["Ti", 0.1003, 0.4115, 0.676], ["O", 0.6184, 0.6891, 0.9639], ["Sn", 0.7411, 0.09, 0.1045], ["O", 0.0739, 0.2645, 0.7911], ["O", 0.7482, 0.3704, 0.3543], ["Sn", 0.3076, 0.1606, 0.2317], ["O", 0.786, 0.8874, 0.3477], ["O", 0.3748, 0.9933, 0.1735], ["O", 0.0355, 0.1861, 0.0194], ["Ti", 0.9052, 0.8209, 0.0491], ["Ti", 0.0321, 0.055, 0.1369], ["Sn", 0.2933, 0.2585, 0.4836], ["Sn", 0.394, 0.9384, 0.4776], ["O", 0.7624, 0.0097, 0.5333], ["O", 0.8976, 0.0714, 0.7581], ["O", 0.8607, 0.6169, 0.7188], ["Ti", 0.7631, 0.0413, 0.6822], ["O", 0.4669, 0.8325, 0.7726], ["Ti", 0.3837, 0.7994, 0.9029], ["Ti", 0.3943, 0.2968, 0.7599], ["O", 0.6631, 0.6472, 0.4017], ["O", 0.5437, 0.8266, 0.5395], ["O", 0.3661, 0.1033, 0.4023], ["O", 0.0364, 0.3371, 0.3909], ["O", 0.3214, 0.1839, 0.052], ["O", 0.2335, 0.8121, 0.8725], ["O", 0.9758, 0.8553, 0.8936], ["O", 0.7577, 0.2054, 0.6689], ["Ti", 0.6007, 0.8123, 0.6894], ["Sn", 0.9007, 0.2845, 0.2988], ["O", 0.0037, 0.7963, 0.657], ["O", 0.1258, 0.5736, 0.2603], ["O", 0.5822, 0.2151, 0.4619], ["O", 0.6141, 0.9974, 0.7364], ["O", 0.7038, 0.1015, 0.2747], ["O", 0.0452, 0.5243, 0.5677], ["Sn", 0.7625, 0.5407, 0.3126], ["Ti", 0.2661, 0.5075, 0.8875], ["O", 0.8528, 0.2762, 0.8931], ["O", 0.849, 0.1907, 0.4409], ["O", 0.1534, 0.0915, 0.2202], ["O", 0.2744, 0.3446, 0.8864], ["O", 0.6227, 0.1698, 0.0125], ["O", 0.9333, 0.3695, 0.663], ["Ti", 0.912, 0.2316, 0.7599], ["O", 0.4101, 0.273, 0.6087], ["O", 0.9179, 0.4804, 0.008], ["Ti", 0.6105, 0.7955, 0.0888], ["O", 0.7685, 0.7976, 0.1176], ["Ti", 0.5619, 0.123, 0.3406], ["O", 0.4858, 0.1808, 0.2121], ["O", 0.0608, 0.366, 0.1229], ["O", 0.1527, 0.0213, 0.9751], ["O", 0.9319, 0.1047, 0.2562], ["O", 0.9854, 0.6871, 0.119], ["Ti", 0.1169, 0.9171, 0.8686], ["Sn", 0.1887, 0.1923, 0.9251], ["Ti", 0.2272, 0.0549, 0.6519], ["Sn", 0.5467, 0.5689, 0.8429], ["O", 0.3484, 0.8258, 0.3599], ["Sn", 0.7252, 0.2882, 0.5166], ["O", 0.0773, 0.7531, 0.4054], ["O", 0.3865, 0.6337, 0.893], ["O", 0.2489, 0.7699, 0.1574], ["O", 0.6121, 0.9578, 0.0814], ["O", 0.9872, 0.9678, 0.4638], ["Sn", 0.4774, 0.0847, 0.052], ["O", 0.1743, 0.1522, 0.5505], ["Ti", 0.8912, 0.7629, 0.7683], ["O", 0.5435, 0.7788, 0.235], ["O", 0.6042, 0.6614, 0.7113]]}, "structure_after_r2scan": {"lattice_angstrom": [[11.607, -0.086, -0.14], [-0.086, 11.38, 0.133], [-0.14, 0.133, 11.496]], "sites_fractional": [["O", 0.3888, 0.018, 0.6258], ["O", 0.5418, 0.9685, 0.3792], ["O", 0.4461, 0.4543, 0.7492], ["O", 0.2302, 0.3659, 0.6157], ["O", 0.2758, 0.3062, 0.3078], ["O", 0.1652, 0.5063, 0.0332], ["O", 0.2848, 0.1434, 0.7692], ["Ti", 0.4648, 0.0634, 0.767], ["Ti", 0.8665, 0.5109, 0.6142], ["O", 0.8453, 0.7058, 0.9339], ["Ti", 0.0698, 0.8455, 0.5325], ["O", 0.8286, 0.2499, 0.1334], ["O", 0.7611, 0.8459, 0.7193], ["Ti", 0.0389, 0.5238, 0.1312], ["Ti", 0.9286, 0.312, 0.0317], ["O", 0.9264, 0.56, 0.2595], ["Sn", 0.0353, 0.5461, 0.4063], ["O", 0.1407, 0.5203, 0.7951], ["O", 0.4948, 0.2125, 0.7954], ["O", 0.6946, 0.5692, 0.1617], ["Sn", 0.7578, 0.5701, 0.0042], ["Sn", 0.1133, 0.7541, 0.2342], ["Ti", 0.8534, 0.0166, 0.3969], ["O", 0.6631, 0.4644, 0.9079], ["O", 0.8807, 0.003, 0.051], ["O", 0.4233, 0.9918, 0.9055], ["Ti", 0.3837, 0.836, 0.2003], ["O", 0.8744, 0.5845, 0.468], ["O", 0.0223, 0.8934, 0.1711], ["O", 0.1053, 0.9863, 0.7167], ["Sn", 0.6305, 0.8124, 0.3885], ["O", 0.4472, 0.8015, 0.0465], ["O", 0.7297, 0.4398, 0.5854], ["O", 0.2216, 0.907, 0.5413], ["Ti", 0.1006, 0.4123, 0.6836], ["O", 0.6143, 0.6872, 0.9631], ["Sn", 0.7432, 0.0899, 0.0975], ["O", 0.0729, 0.2576, 0.7922], ["O", 0.7786, 0.3783, 0.3503], ["Sn", 0.3165, 0.159, 0.2256], ["O", 0.7843, 0.8796, 0.3519], ["O", 0.3862, 0.9925, 0.1671], ["O", 0.0552, 0.2082, 0.0338], ["Ti", 0.9085, 0.8218, 0.0488], ["Ti", 0.0367, 0.0582, 0.1401], ["Sn", 0.284, 0.2645, 0.4728], ["Sn", 0.3901, 0.9383, 0.471], ["O", 0.7611, 0.0075, 0.5304], ["O", 0.8922, 0.0632, 0.7644], ["O", 0.8538, 0.6072, 0.7341], ["Ti", 0.7577, 0.0353, 0.6811], ["O", 0.4623, 0.8149, 0.7746], ["Ti", 0.3796, 0.7924, 0.9027], ["Ti", 0.384, 0.3136, 0.7274], ["O", 0.6564, 0.6443, 0.4078], ["O", 0.5354, 0.8227, 0.5397], ["O", 0.3645, 0.1044, 0.3954], ["O", 0.0358, 0.3698, 0.4141], ["O", 0.3254, 0.1828, 0.044], ["O", 0.2296, 0.8108, 0.8693], ["O", 0.9728, 0.8546, 0.891], ["O", 0.7611, 0.2023, 0.6659], ["Ti", 0.5948, 0.8095, 0.691], ["Sn", 0.927, 0.2846, 0.3076], ["O", 0.9978, 0.7856, 0.6606], ["O", 0.1406, 0.5775, 0.2655], ["O", 0.5963, 0.2204, 0.448], ["O", 0.6057, 0.9979, 0.7297], ["O", 0.7133, 0.0919, 0.2719], ["O", 0.0554, 0.5337, 0.5825], ["Sn", 0.7662, 0.5544, 0.3203], ["Ti", 0.2489, 0.5046, 0.9057], ["O", 0.8556, 0.268, 0.8967], ["O", 0.862, 0.1876, 0.4437], ["O", 0.1683, 0.0742, 0.215], ["O", 0.2808, 0.3502, 0.8767], ["O", 0.6238, 0.1709, 0.0026], ["O", 0.9364, 0.3655, 0.6634], ["Ti", 0.9106, 0.2239, 0.7627], ["O", 0.4173, 0.2738, 0.5806], ["O", 0.9106, 0.4795, 0.0202], ["Ti", 0.6148, 0.7903, 0.09], ["O", 0.7745, 0.7942, 0.1195], ["Ti", 0.573, 0.1232, 0.3322], ["O", 0.4929, 0.1847, 0.2049], ["O", 0.0187, 0.368, 0.1775], ["O", 0.1413, 0.0257, 0.9625], ["O", 0.9505, 0.1083, 0.2652], ["O", 0.0096, 0.694, 0.098], ["Ti", 0.1122, 0.9151, 0.8584], ["Sn", 0.193, 0.1942, 0.9171], ["Ti", 0.2228, 0.0525, 0.6404], ["Sn", 0.5407, 0.5642, 0.8428], ["O", 0.3422, 0.8245, 0.3534], ["Sn", 0.7393, 0.288, 0.5099], ["O", 0.0741, 0.7385, 0.4076], ["O", 0.3793, 0.6178, 0.9003], ["O", 0.25, 0.7765, 0.1423], ["O", 0.6173, 0.9547, 0.0752], ["O", 0.986, 0.9577, 0.4657], ["Sn", 0.4804, 0.085, 0.0432], ["O", 0.168, 0.151, 0.5345], ["Ti", 0.8834, 0.7579, 0.7727], ["O", 0.545, 0.7787, 0.2357], ["O", 0.6085, 0.657, 0.7136]]}, "run_times": ["r²SCAN and HSE06 on the channel's crystal in our DFT code (4 atoms): 11 s on 16 vCPUs (Intel Xeon).", "melt, quench and vibrations of the glass with PET-MAD, 6 runs (105 atoms): 1,969 to 2,118 s each on 4 vCPUs (AMD EPYC).", "r²SCAN relaxation of the glass in our DFT code, 6 runs (105 atoms): 303 to 502 s each on 16 vCPUs (Intel Xeon).", "levels of the glass in our DFT code, once with HSE06 and twice with dielectric-dependent PBE0, 6 runs (105 atoms): 465 to 864 s each on 16 vCPUs (Intel Xeon).", "melt and quench of the insulator on the channel with PET-MAD, 10 runs (288 atoms): 714 to 1,967 s each on 16 vCPUs (AMD EPYC, Intel Xeon).", "r²SCAN relaxation of the stack in our DFT code, 10 runs (378 atoms): 444 to 991 s each on 16 vCPUs (Intel Xeon)."]}